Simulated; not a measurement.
{"formula": "Sc3BiAsO", "space_group": "P2_1/m", "property": "orbital make-up of the electronic states", "method": {"name": "r²SCAN, with Löwdin's projections of the states", "program": "our DFT code", "known_error": "In our tests on 61 crystals, our DFT code and VASP agreed within 0.05 eV on a centre and 1 point on a share nine times in ten, but another choice of orbitals often changes a share by 10 to 60% of itself, and typically moves a centre by 0.1 eV, or by 0.3 for an early metal's d and 0.7 for a metal's p."}, "notes": ["Our DFT code projects the states on free atoms' orbitals, made orthogonal by Löwdin's method, and our own script averages over energy, so counts and shares are approximate.", "A shell's centre is the mean energy of the middle 80% of its filled states, over all its element's atoms, and its marks are the means around their 10% and 90% points. Its count includes its share of the bonds, so a formally empty shell has one too.", "What a shell has below the lowest energy that is counted, as in the 2s bands of N, O and F, is left out, so its count can be short.", "Energies are from the Fermi level, and states are counted down to −12 eV, or −17 for Bi 6s and As 4s. A shell may have gaps between its marks, so its centre is a mean and needn't be a level. Weight in a distant band can pull a mark far out, and the centre too.", "Densities of states are of both spins, and are converged to about 5%, except beside narrow peaks and in dips. Those at the Fermi level are averaged over about 0.1 eV, so beside a steep edge they take in its tail.", "The rest of the states lies in shells that aren't named, such as most elements' outer s, or in no orbital, as between the atoms. Most metals' empty p shells aren't projected on, so their neighbours' counts and shares take in part of that weight.", "The d shell of Sc is wide enough to take in part of the neighbours' states, so its weight in the filled states and at the Fermi level can be too high.", "These states are calculated without spin–orbit coupling, which would split Bi 6p."], "structure": {"cell": {"a": 8.311, "b": 3.884, "c": 8.339, "beta": 101.19}, "sites": [["Sc", "2e", 0.0804, 0.25, 0.3527], ["Sc", "2e", 0.3471, 0.25, 0.9882], ["Sc", "2e", 0.6258, 0.25, 0.3396], ["Bi", "2e", 0.6704, 0.25, 0.7158], ["As", "2e", 0.1483, 0.25, 0.6794], ["O", "2e", 0.5914, 0.25, 0.0857]], "relaxed_in": "r²SCAN", "starting_structure": "a calculated one from the Alexandria database"}, "values": {"filled_shells": {"Sc 3d": {"electrons_per_atom": 1.7, "centre_eV": -3.17, "lower_mark_eV": -7.8, "upper_mark_eV": -0.2}, "Bi 6s": {"electrons_per_atom": 1.7, "centre_eV": -11.38, "lower_mark_eV": -11.9, "upper_mark_eV": -10.1}, "Bi 6p": {"electrons_per_atom": 4.1, "centre_eV": -2.78, "lower_mark_eV": -4.6, "upper_mark_eV": -1.5}, "As 4s": {"electrons_per_atom": 1.6, "centre_eV": -11.5, "lower_mark_eV": -12.0, "upper_mark_eV": -10.7}, "As 4p": {"electrons_per_atom": 4.1, "centre_eV": -3.37, "lower_mark_eV": -4.7, "upper_mark_eV": -2.3}, "O 2p": {"electrons_per_atom": 4.9, "centre_eV": -6.22, "lower_mark_eV": -7.0, "upper_mark_eV": -4.7}}, "states_at_the_fermi_level_per_eV_per_atom": 0.42, "mean_states_per_eV_per_atom_in_ranges_from_the_fermi_level": {"−1.5 to 0 eV": 0.18, "−0.3 to 0 eV": 0.45, "0 to 0.3 eV": 0.44, "0 to 1.5 eV": 0.8}, "shares_at_the_fermi_level_percent": {"Sc 3d": 85, "Bi 6p": 3, "As 4p": 1, "O 2p": 1, "the rest": 9}, "states_at_the_fermi_level_per_eV_per_atom_of_its_element": {"Sc 3d": 0.72, "Bi 6s": 0.004, "Bi 6p": 0.078, "As 4s": 0.006, "As 4p": 0.036, "O 2p": 0.035}}, "ground_state": {"method": "r²SCAN", "program": "our DFT code", "energy_above_hull_meV_per_atom": 98, "magnetic_order": "none"}, "notes_on_the_results": {"notes": ["Within 1.5 eV of the Fermi level the density of states, per eV and atom and averaged over about 0.1 eV, is highest (1.19) at the upper end of that range. Within 1.5 eV of the Fermi level it is lowest (0.073) at −0.60 eV."]}, "run_times": {"this_property": ["Our DFT code, r²SCAN single point with density of states (12 atoms, 225 k-points, 1,088-point k-mesh for the density of states): 69 s on 16 vCPUs (Intel Xeon)."]}}